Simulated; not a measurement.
{"formula": "K2YNpTe4", "space_group": "P2/m", "property": "electric field gradients and quadrupole couplings", "method": {"name": "r²SCAN+rVV10", "program": "dft", "known_error": "In our tests on 74 crystals, none a known magnet or with a U, 83 quadrupole couplings lay typically 10% from the measured ones, but small ones can be far off, and in four salts with nearly degenerate d orbitals Fe's Mössbauer splittings were mostly 1.6 to 3 times too large."}, "notes": ["The gradients are for atoms at rest. Vzz is the tensor's principal value of largest size. A coupling is the size of eQVzz/h, for the isotope's tabulated quadrupole moment Q (Stone, IAEA, INDC(NDS)-0833, 2021). A site's number counts its element's sites in the structure's order.", "Spin–orbit coupling is left out, which can move the gradients at and beside Np and Te. In our tests it moved some heavy elements' by next to nothing, and Bi's in Bi₂Se₃ by over half.", "The gradients are those of the magnetic state, whose order, uneven filling of the orbitals or slight distortion can give a site a gradient or an asymmetry that the structure's symmetry forbids. Where it makes a site's atoms differ, the largest is given. An NQR line leaves out the hyperfine field of that order, which would split it.", "The remaining notes are on the crystal's structure and ground state.", "A partly filled 5f shell has several states in r²SCAN, and a calculation can end in one that is up to 0.1 eV per atom above the lowest, with another gap and another ranking of the magnetic orders.", "The ground state's moments on neptunium are the spins alone, without the orbital moments that spin–orbit coupling brings. The real moments on neptunium, and their order, may be quite different, or they may vanish.", "With moments on an open 5f shell, the gap in r²SCAN+rVV10 was typically one to two thirds of HSE06's in our tests, both without spin–orbit coupling, which may narrow them.", "With spin–orbit coupling a gap in r²SCAN+rVV10 is usually too narrow, so it needn't be nearer the real one than the gap without.", "r²SCAN+rVV10 can choose the wrong magnetic order, or give one to a crystal that really has none."], "caution": "The crystal's structure or ground state is in some doubt; see the notes after the results.", "values": {"sites": {"K1": {"Vzz_1e21_V_per_m2": -0.84, "asymmetry": 0.02, "Vzz_axis": "at 46° to its shortest bond (to Te)", "isotope": "39K", "quadrupole_coupling_size_MHz": 1.22, "highest_NQR_line_MHz": 0.612}, "K2": {"Vzz_1e21_V_per_m2": -0.74, "asymmetry": 0.03, "Vzz_axis": "at 48° to its shortest bond (to Te)", "isotope": "39K", "quadrupole_coupling_size_MHz": 1.07, "highest_NQR_line_MHz": 0.538}, "Y": {"Vzz_1e21_V_per_m2": 0.5, "asymmetry": 0.66}, "Np": {"Vzz_1e21_V_per_m2": null}, "Te1": {"Vzz_1e21_V_per_m2": -4.18, "asymmetry": 0.6}, "Te2": {"Vzz_1e21_V_per_m2": 3.2, "asymmetry": 0.78}}}, "structure": {"cell": {"a": 7.832, "b": 4.529, "c": 8.512, "beta": 107.94}, "sites": [["K", "1a", 0, 0, 0], ["K", "1e", 0.5, 0.5, 0], ["Y", "1f", 0, 0.5, 0.5], ["Np", "1g", 0.5, 0, 0.5], ["Te", "2m", 0.2323, 0, 0.7133], ["Te", "2n", 0.2561, 0.5, 0.2846]], "relaxed_in": "r²SCAN+rVV10", "starting_structure": "a calculated one from the Alexandria database"}, "ground_state": {"method": "r²SCAN+rVV10", "program": "dft", "energy_above_hull_meV_per_atom": 0, "magnetic_order": "antiferromagnetic", "kind_of_order_is_decided_in_this_method": false}, "notes_on_the_results": {"notes": ["In 10²¹ V/m², Vzz comes out as +3.46 (asymmetry 0.76) at Np. That isn't given as a value, since the f shell may be partly filled, and this calculation can't be relied on for which of its orbitals are filled.", "The remaining notes are on the crystal's structure and ground state.", "Its orders lie further apart than couplings of spins could put them, mostly by their fillings of the 5f orbitals, so the order is in doubt."]}, "run_times": {"this_property": ["r²SCAN+rVV10 single point with electric field gradients (16 atoms, 64 k-points, spin-polarised): 3.0 min on 16 vCPUs (Intel Xeon)."]}}